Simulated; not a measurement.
{"formula": "SrO2", "space_group": "Pnma", "property": "dielectric response", "method": {"name": "r²SCAN perturbation theory, at 0 K", "program": "dft", "known_error": "In our tests against measurements, in r²SCAN, electronic permittivities of main-group and closed-shell compounds were typically 4% too high (65 crystals), and static ones under 20 were 4% off (85, mostly measured at room temperature)."}, "notes": ["The indices and the reflectance, at normal incidence, hold well below the gap and above the vibrations, and the polarisability is by Clausius and Mossotti's relation. A single permittivity is a mean over directions, and the single index and the reflectance follow from the mean electronic permittivity. The principal indices are listed lowest first, and the birefringence is their spread.", "Tensors have x along a and y in the plane of a and b, and a Born tensor is that of the atom at its site's listed position, with a row for each direction of the field. An element's sites are numbered in the structure's order.", "The listed frequencies are harmonic, at Γ and transverse, with each degenerate set given once. Stability away from Γ wasn't calculated.", "The remaining notes are on the crystal's structure and ground state.", "The crystal's structure is within 0.1 Å of space group Immm.", "The gap in r²SCAN is typically 20 to 30% too narrow, by our tests."], "caution": "Some of these results are doubtful; see the notes after them.", "structure": {"cell": {"a": 8.463, "b": 4.895, "c": 4.402}, "sites": [["Sr", "4c", 0.125, 0.25, 0.2432], ["O", "4c", 0.3708, 0.25, 0.5745], ["O", "4c", 0.3794, 0.25, 0.9141]], "relaxed_in": "r²SCAN", "starting_structure": "a calculated one from the Materials Project"}, "values": {"static_permittivity": 8.65, "electronic_permittivity": 2.97, "ionic_permittivity": 5.68, "refractive_index": 1.72, "principal_refractive_indices": [1.669, 1.699, 1.802], "birefringence": 0.132, "reflectance_below_the_gap": 0.071, "electronic_polarisability_Å3_per_formula_unit": 4.32, "static_permittivity_tensor": [[7.74, 0, 0], [0, 8.0, 0], [0, 0, 10.2]], "electronic_permittivity_tensor": [[2.79, 0, 0], [0, 2.89, 0], [0, 0, 3.25]], "born_charges_e": [{"site": "Sr", "mean": 2.47, "tensor": [[2.39, 0, 0.02], [0, 2.72, 0], [0.02, 0, 2.3]]}, {"site": "O1", "mean": -1.24, "tensor": [[-1.2, 0, 0], [0, -1.36, 0], [-0.02, 0, -1.16]]}, {"site": "O2", "mean": -1.23, "tensor": [[-1.19, 0, 0], [0, -1.36, 0], [-0.02, 0, -1.14]]}], "infrared_active_frequencies_cm-1": [28, 145, 166, 171, 191, 200, 235, 258, 312, 326, 880, 884], "permittivity_that_each_adds": [0.0, 0.0, 0.39, 0.0, 1.93, 0.23, 1.42, 1.7, 0.0, 0.0, 0.0, 0.0], "other_optical_frequencies_cm-1": [22, 119, 119, 130, 131, 146, 162, 168, 170, 205, 222, 268, 281, 283, 287, 308, 311, 326, 337, 880, 883], "highest_polar_longitudinal_frequency_cm-1": 884}, "measured": ["Measured on SrO2 (I4/mmm): highest zone-centre phonon 865 cm⁻¹ (powder, Raman)."], "ground_state": {"method": "r²SCAN", "program": "dft", "energy_above_hull_meV_per_atom": 23, "magnetic_order": "none"}, "notes_on_the_results": {"notes": ["Of the 5.68 that the ions add to the mean permittivity, 1.93 comes from the vibration at 191 cm⁻¹ (kinetic energy 64% O and 36% Sr), 1.70 from that at 258 cm⁻¹ (73% O and 27% Sr) and 1.42 from that at 235 cm⁻¹ (75% O and 25% Sr). The lowest vibration that adds 0.1 or more is at 166 cm⁻¹ (80% Sr and 20% O), and adds 0.39. The polar vibrations' mean frequency, weighted by what each adds and taken over inverse squares, is 214 cm⁻¹.", "The lowest optical vibration's kinetic energy is 56% Sr and 44% O, and the highest one's 100% O.", "The lowest vibration at Γ, at 22 cm⁻¹, is too near zero to tell whether the crystal would distort.", "The structure's symmetry forbids piezoelectricity.", "The remaining notes are on the crystal's structure and ground state.", "The crystal's relaxation moved far from the starting structure.", "The crystal lies 23 meV per atom above another structure of this formula, one from OQMD in space group C2/c.", "Another structure of this formula, a measured one (COD 1010114) in space group I4/mmm, lies 13 meV per atom below the crystal."]}, "run_times": {"this_property": ["r²SCAN DFPT Γ-point phonons, permittivity and Born charges with their ground state (12 atoms, 72 k-points, 96-point k-mesh for the field's response in a reduced basis): 2.0 min on 16 vCPUs (AMD EPYC)."]}}